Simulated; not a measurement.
{"formula": "Nb6SbTe", "space_group": "Pm-3", "property": "surface energy and work function", "of": {"face": "(1 0 0)", "terminations": ["Nb2Te, with Nb at 1.32 Å beneath it as cut", "Nb, with Nb2Sb at 1.32 Å beneath it as cut"]}, "method": {"name": "r²SCAN on a slab", "program": "dft", "known_error": "In our r²SCAN tests, work functions were 0.2 eV too low on average and up to 0.7 (37 faces of 16 crystals), and five elements' mean surface energies within 21% of measurement; compounds' are untested."}, "notes": ["The surface stress is rough: in our test on one face of a metal, it went from 0.8 to 1.9 N/m with the mesh and the thickness.", "The cut breaks 32.4 Nb–Nb (2.64 to 3.23 Å), 14.4 Nb–Te (2.95 Å) and 7.2 Nb–Sb (2.95 Å) bonds per nm², for the two new faces together.", "The slab's two sides differ, so its energy and stress are their means, and any pair of numbers is in the order of the terminations.", "The slab is bare and stoichiometric. A learned potential (PET-OMat) chose its cut and starting positions, from which r²SCAN relaxed it, with its middle held. A reconstruction may have been missed, and no other thickness was tried.", "The values leave out spin–orbit coupling."], "values": {"mean_surface_energy_J_per_m2": 2.09, "work_function_eV": [3.74, 3.68], "mean_tensile_surface_stress_averaged_over_directions_N_per_m": 2.0, "outer_atoms_move_out_from_slab_middle_A": [{"Nb": -0.21, "Te": 0.15}, {"Nb": -0.14}]}, "structure": {"cell": {"a": 5.272}, "sites": [["Nb", "6f", 0.2501, 0, 0.5], ["Sb", "1a", 0, 0, 0], ["Te", "1b", 0.5, 0.5, 0.5]], "relaxed_in": "r²SCAN", "starting_structure": "a guess, made by putting other elements into another crystal's structure, and relaxing or resizing it with learned potentials", "slab": {"atoms": 24, "thickness_A": 15.8, "surface_cell": {"a": 5.27, "b": 5.27, "gamma": 90.0}}}, "ground_state": {"method": "r²SCAN", "program": "dft", "energy_above_hull_meV_per_atom": 1, "magnetic_order": "none"}, "notes_on_the_results": {"notes": ["Another cut of this face gives 2.08 J/m², as the mean of its two sides.", "Another cut of this face gives 2.02 J/m²."]}, "run_times": {"this_property": ["The learned potential PET-OMat, first guess at the structure, which DFT may not use (8 atoms): 13 s on 4 vCPUs (AMD EPYC).", "The learned potential PET-OMat, screening and relaxations of candidate slabs, 3 runs (at most 112 atoms): from 53 s (1 face) to 2.4 min (9 faces) on 16 vCPUs (AMD EPYC), summing to 4.7 min.", "r²SCAN relaxation in a fixed cell, 8 runs (cell with vacuum): from 19 s (32 atoms, 25 k-points, 6 steps) to 3.4 min (48 atoms, 28 k-points, 7 steps) on 16 vCPUs, summing to 10 min.", "r²SCAN single point, 13 runs: from 25 s (16 atoms, 792 k-points) to 3.8 min (64 atoms, 40 k-points, cell with vacuum) on 16 vCPUs, summing to 18 min.", "r²SCAN single point, 3 runs (8 atoms): from 60 s (1,573 k-points) to 3.0 min (1,408 k-points) on 4 vCPUs (Intel Xeon), summing to 5.8 min.", "Together these used 9.2 vCPU-hours.", "These runs were for 8 cuts of its faces together."]}}